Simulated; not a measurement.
{"formula": "NO3Br", "space_group": "P2_12_12_1", "property": "band gap under pressure", "method": {"name": "r²SCAN+rVV10, from cells of slightly less and more volume with the shape and atoms relaxed, at 0 K", "program": "dft", "known_error": "In our tests of r²SCAN on nine mostly stiff crystals without moments, the gap's dE/d ln V was on average 1.0 eV from the measured one and its dE/dP 7 meV per GPa, though a soft crystal's error per GPa can be many times that."}, "notes": ["Its molecules, chains or layers are only weakly bound to one another, so the modulus, and any slope per GPa, is rough.", "The remaining notes are on the crystal's structure and ground state.", "The gap in r²SCAN+rVV10 is typically 20 to 30% too narrow, by our tests."], "caution": "Some of these results are doubtful; see the notes after them.", "values": {"gap_slope_with_pressure_meV_per_GPa": 17.9, "gap_slope_with_log_volume_eV": -0.24, "least_direct_gap_slope_with_log_volume_eV": -0.44, "hydrostatic_bulk_modulus_GPa": 13.5}, "structure": {"cell": {"a": 4.078, "b": 6.507, "c": 11.492}, "sites": [["N", "4a", 0.1722, 0.0131, 0.4719], ["Br", "4a", 0.2394, 0.0202, 0.2308], ["O", "4a", 0.0287, 0.0745, 0.5618], ["O", "4a", 0.0319, 0.0945, 0.3768], ["O", "4a", 0.0988, 0.1008, 0.9669]], "relaxed_in": "r²SCAN+rVV10", "starting_structure": "a calculated one from the Materials Project"}, "ground_state": {"method": "r²SCAN+rVV10", "program": "dft", "energy_above_hull_meV_per_atom": 39, "band_gap_eV": 2.49, "magnetic_order": "none"}, "notes_on_the_results": {"notes": ["With 2% less and more volume (steps of 0.02 in ln V), and the shape and atoms relaxed, the pressure changes by +0.29 and −0.24 GPa, which is a bulk modulus of 13.5 GPa. Each 1% of volume changes a by 0.78%, b by 0.12% and c by 0.10%.", "The r²SCAN+rVV10 gap changes by +6 meV when squeezed and by −3 meV when stretched, so dE/d ln V is −0.24 eV and dE/dP is 17.9 meV per GPa. The two sides differ, so that slope is rough.", "The least direct gap changes by +11 meV when squeezed and by −7 meV when stretched, so its dE/d ln V is −0.44 eV and its dE/dP is 32.7 meV per GPa.", "A slope of under 1 eV in the volume is within the method's error, so even its sign is unsure."]}, "run_times": {"this_property": ["r²SCAN+rVV10 relaxation in a fixed cell, 6 runs (20 atoms, 120 k-points): from 16 s (5 steps) to 44 s (9 steps) on 16 vCPUs (AMD EPYC), summing to 3.1 min.", "r²SCAN+rVV10 single point with band energies, 3 runs (20 atoms, 30 k-points): from 8 s to 9 s (both of those: bands at 40 k-points) on 16 vCPUs (AMD EPYC), summing to 26 s.", "Together these used 57 vCPU-minutes."]}}